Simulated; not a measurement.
{"material": "amorphous HfSiO₄", "defect": "Nb in place of Hf", "method": "These results are calculated by density functional theory, in the hybrid HSE06 unless a key names another functional. The film is modelled by 6 periodic cells, with no surface, which were chosen from 8 for a low energy, a wide gap and few dangling bonds. First the learned potential PET-MAD-S 1.6 quenched them from the melt at about 70 K/ps, with springs to keep hot anions from pairing. r²SCAN then aged each by keeping whichever of over 100 local disturbances lowered it, and r²SCAN+rVV10 relaxed it to zero stress. Plain r²SCAN then relaxed its atoms once more. Each site is a random Hf atom of a cell. The film only relaxes about the defect, and isn't melted or annealed with it, so an impurity that was there during growth may be bonded otherwise. Our plane-wave PAW DFT code relaxed each charge at fixed volume and spin, first in r²SCAN (500 eV) from distorted starts and from the neighbouring charges' structures, and then in HSE06 (450 eV) from the best of those, at Γ. Spin–orbit coupling and zero-point motion are left out. Charged cells have Kumagai and Oba's correction, and vertical levels that of Gake et al., both in our own code, with the film's dielectric constants from perturbation theory in r²SCAN, at Γ in one to three of its cells.", "known_error": "In our tests, mostly on vacancies, H and main-group guests in oxides and nitrides, a site's thermodynamic level in HSE06 moved by 0.05 eV in VASP at the same structures (root mean square), by 0.2 in a cell four times as large, and by 0.2 with 60% more starts, which moved a mean of six sites by 0.1. Most hardly moved, and a few by 1 eV or more. Those starts moved HSE06's vertical levels by 0.4 eV, and formation energies in both HSE06 and r²SCAN by 0.2, apart from two sites in Si₃N₄. Where we compared them, HSE06's gaps of such cells lay from about 1.5 eV under measured ones (SiO₂ and AlN) to about 1 over (Nb₂O₅), so whether a level near an edge is in a real film's gap isn't settled.", "check_against_measurements": "In HSE06, eleven vertical levels in amorphous oxides were 0.9 eV from measured absorption, photoemission and detrapping energies (root mean square), which misses our bar of 0.6, though an absorption also has the attraction that these leave out. The error in a change was 1.2 eV, against 2.1 for predicting none. HSE06's thermodynamic levels in two silicate glasses failed against redox potentials in melts: under 80% of pairs were in order, and changes were worse than predicting none. A melt compensates each charge and these cells don't, and the errors follow the defect's charge, by about 1 eV for each unit.", "definitions": "A level is the Fermi level at which two relaxed charges are equal in energy, whatever barrier lies between them. A vertical level keeps the atoms of its first charge, and has no attraction between electron and hole. Each method's edges are its own highest filled and lowest empty levels of the same cell with nothing added. They can be tail states, and they and the film's own traps can lie on the miscoordinated atoms that a fast quench leaves. U is the level at which a charge gains an electron less that at which it loses one. It is given only at sites where every carrier is on or beside the defect, and the spin on the Nb changes in both steps with no bond between anions made or broken, so its mean needn't be the difference of the mean levels. A carrier counts as spread if under about half of it lies in a sphere of 15 atoms' volume. So small a cell can't hold a shallow, hydrogen-like state. A state with no unpaired electron is spin-restricted. Each method has its own state of each charge, which is the lowest that it found, except that one with a spread carrier has to be 0.7 eV lower to count, and one with a carrier trapped elsewhere 0.5 eV. Charges that weren't tried can be lower, as the film itself can trap further carriers. A bond is any contact within 0.45 Å of the covalent radii's sum that no third atom bridges at over 80°. Formation energies have the Fermi level at the method's own valence edge, and exchange atoms with bcc Nb and hcp Hf. They leave out what the glass itself gained, where undoing the defect shows a gain. If the Nb held all the change, its formal valence would be the charge plus 4. An atom's spin or share is that in its Voronoi cell.", "charges_tried": ["+1", "0", "−1"], "site": "4 of 6", "place_angstrom": [6.62, 8.73, 2.95], "bonds_of_the_Hf_that_was_there_in_r2scan": "O at 2.00, O at 2.05, O at 2.13, O at 2.14, O at 2.22, O at 2.28, O at 2.28 Å", "the_host_cells_atoms_by_number_of_bonds_in_r2scan": {"Hf": {"5": 4, "6": 9, "7": 5}, "O": {"2": 37, "3": 33, "4": 2}, "Si": {"4": 18}}, "structure_before_relaxing_made_from_the_r2scan_host": {"lattice_angstrom": [[11.671, 0.136, -0.065], [0.136, 11.793, 0.113], [-0.066, 0.114, 11.023]], "positions_angstrom": {"Hf1": [11.41, 11.2, 8.56], "Hf2": [4.65, 9.94, 5.41], "Hf3": [5.67, 0.86, 3.98], "Hf4": [9.27, 8.8, 1.05], "Hf5": [10.23, 3.2, 1.16], "Hf6": [3.83, 8.27, 1.97], "Hf7": [5.29, 6.45, 5.55], "Hf8": [5.61, 5.52, 9.22], "Hf9": [6.31, 8.98, 8.08], "Hf10": [10.28, 2.3, 8.36], "Hf11": [6.39, 11.01, 0.47], "Hf12": [8.24, 10.66, 5.15], "Hf13": [5.71, 2.35, 0.66], "Hf14": [7.97, 11.83, 8.65], "Hf15": [9.15, 7.39, 5.7], "Hf16": [7.79, 4.68, 6.71], "Hf17": [9.25, 2.15, 4.93], "O18": [7.54, 10.64, 6.95], "O19": [0.67, 1.09, 8.43], "O20": [11.48, 3.58, 7.49], "O21": [1.17, 6.86, 9.68], "O22": [1.81, 2.32, 6.34], "O23": [0.93, 4.69, 5.54], "O24": [10.71, 7.82, 8.32], "O25": [3.38, 10.98, 4.02], "O26": [9.76, 3.53, 10.1], "O27": [8.96, 8.13, 10.3], "O28": [9.8, 1.26, 1.34], "O29": [9.29, 5.88, 3.7], "O30": [0.27, 10.84, 6.74], "O31": [4.72, 10.29, 7.57], "O32": [9.98, 5.2, 1.3], "O33": [6.14, 0.87, 2.03], "O34": [3.28, 0.73, 7.89], "O35": [2.2, 9.01, 2.75], "O36": [5.1, 0.8, 10.74], "O37": [0.75, 9.47, 9.25], "O38": [7.55, 3.04, 0.27], "O39": [1.28, 7.79, 7.23], "O40": [2.63, 3.85, 2.88], "O41": [7.49, 4.55, 8.91], "O42": [5.82, 8.44, 6.19], "O43": [0.48, 3.04, 1.47], "O44": [7.77, 3.82, 4.8], "O45": [8.24, 8.19, 7.69], "O46": [6.71, 10.28, 9.63], "O47": [8.19, 11.91, 10.83], "O48": [2.85, 3.02, 0.34], "O49": [10.01, 11.86, 4.85], "O50": [3.21, 7.4, 0.32], "O51": [4.95, 3.49, 9.88], "O52": [6.02, 0.78, 8.04], "O53": [11.15, 2.63, 5.03], "O54": [9.58, 10.19, 8.83], "O55": [1.72, 5.28, 0.78], "O56": [2.62, 9.2, 5.48], "O57": [9.0, 2.96, 6.75], "O58": [11.02, 7.04, 5.2], "O59": [4.76, 8.36, 3.94], "O60": [8.16, 2.05, 8.95], "O61": [5.77, 5.23, 7.15], "O62": [3.35, 5.34, 9.81], "O63": [4.64, 2.51, 4.15], "O64": [10.49, 0.72, 9.95], "O65": [5.55, 7.44, 8.97], "O66": [5.17, 9.63, 1.46], "O67": [9.67, 0.57, 7.51], "O68": [6.45, 5.68, 0.0], "O69": [5.45, 6.95, 2.13], "O70": [7.2, 4.95, 2.42], "O71": [1.85, 6.92, 4.72], "O72": [10.32, 10.45, 0.78], "O73": [4.59, 5.15, 4.21], "O74": [0.56, 10.4, 4.23], "O75": [7.75, 9.99, 1.79], "O76": [9.26, 3.27, 3.03], "O77": [0.17, 5.55, 3.18], "O78": [9.28, 5.81, 6.89], "O79": [6.27, 10.54, 4.17], "O80": [7.31, 6.32, 5.37], "O81": [7.77, 7.42, 1.72], "O82": [2.49, 3.04, 8.75], "O83": [10.49, 7.73, 2.14], "O84": [10.0, 9.55, 5.61], "O85": [8.04, 8.71, 4.37], "O86": [7.51, 0.94, 4.7], "O87": [4.97, 3.69, 1.9], "O88": [4.8, 0.22, 5.76], "O89": [3.67, 6.99, 6.59], "Si90": [9.37, 8.56, 8.81], "Si91": [6.72, 6.18, 1.47], "Si92": [3.33, 3.66, 9.94], "Si93": [0.61, 7.98, 8.66], "Si94": [10.43, 6.18, 2.49], "Si95": [9.82, 11.92, 0.34], "Si96": [11.12, 10.73, 5.34], "Si97": [4.7, 0.16, 7.4], "Si98": [4.22, 3.85, 3.33], "Si99": [2.11, 9.98, 4.02], "Si100": [0.49, 3.26, 6.1], "Si101": [2.05, 1.76, 7.84], "Si102": [0.53, 5.99, 4.7], "Si103": [2.3, 6.34, 10.68], "Si104": [8.12, 3.38, 9.85], "Si105": [1.89, 3.8, 1.45], "Si106": [8.33, 4.56, 3.47], "Si107": [2.34, 7.66, 6.06], "Nb108": [6.62, 8.73, 2.95]}}, "gap_in_hse06_ev": 5.93, "gap_in_r2scan_ev": 4.77, "levels": [{"charges": "+1/0", "above_valence_edge_in_hse06_ev": 3.35, "below_conduction_edge_in_hse06_ev": 2.59, "above_valence_edge_in_r2scan_ev": 2.67}, {"charges": "0/−1", "above_valence_edge_in_hse06_ev": 4.42, "below_conduction_edge_in_hse06_ev": 1.51, "above_valence_edge_in_r2scan_ev": 3.62}], "vertical_levels": [{"from_charge": "+1", "to_charge": "0", "above_valence_edge_in_hse06_ev": 4.51, "below_conduction_edge_in_hse06_ev": 1.42}, {"from_charge": "0", "to_charge": "+1", "above_valence_edge_in_hse06_ev": 2.23, "below_conduction_edge_in_hse06_ev": 3.7}, {"from_charge": "0", "to_charge": "−1", "above_valence_edge_in_hse06_ev": 5.81, "below_conduction_edge_in_hse06_ev": 0.13}, {"from_charge": "−1", "to_charge": "0", "above_valence_edge_in_hse06_ev": 3.2, "below_conduction_edge_in_hse06_ev": 2.74}], "u_by_charge_in_hse06_ev": {"0": 1.08}, "states_in_hse06": [{"charge": "+1", "unpaired_electrons": 0, "lowest_of_the_charges_tried_at_fermi_levels": "below 3.35 eV", "formation_energy_in_r2scan_ev": 0.53, "correction_included_in_hse06_ev": 0.09, "bonds_of_the_added_Nb": "O at 1.86, O at 1.96, O at 2.00, O at 2.06, O at 2.17, O at 2.21, O at 2.23 Å", "unpaired_electrons_tried_in_either_method": [0], "starts": {"HSE06": 1, "r²SCAN": 7}, "largest_force_ev_per_angstrom": 0.044, "relaxed_positions_of_atoms_that_moved_over_0.15_angstrom": {"O30": [0.16, 10.67, 6.73], "O59": [4.83, 8.55, 3.79], "O84": [9.89, 9.48, 5.42], "O85": [7.83, 8.65, 4.28]}}, {"charge": "0", "unpaired_electrons": 1, "carriers": "on or beside the defect", "lowest_of_the_charges_tried_at_fermi_levels": "above 3.35 eV and below 4.42 eV", "formation_energy_in_r2scan_ev": 3.19, "bonds_of_the_added_Nb": "O at 1.98, O at 1.98, O at 2.01, O at 2.17, O at 2.19, O at 2.31, O at 2.37 Å", "atoms_with_most_spin": [{"atom": "Nb108", "spin": 0.8}], "unpaired_electrons_tried_in_either_method": [1], "starts": {"HSE06": 1, "r²SCAN": 7}, "largest_force_ev_per_angstrom": 0.021, "relaxed_positions_of_atoms_that_moved_over_0.15_angstrom": {"O59": [4.76, 8.58, 3.78], "O66": [5.13, 9.64, 1.28]}}, {"charge": "−1", "unpaired_electrons": 2, "carriers": "on or beside the defect", "lowest_of_the_charges_tried_at_fermi_levels": "above 4.42 eV", "formation_energy_in_r2scan_ev": 6.81, "correction_included_in_hse06_ev": 0.26, "bonds_of_the_added_Nb": "O at 2.08, O at 2.11, O at 2.20, O at 2.21, O at 2.23, O at 2.26, O at 2.29 Å", "atoms_with_most_spin": [{"atom": "Nb108", "spin": 1.44}], "other_minima": [{"uncorrected_energy_over_this_in_hse06_ev": 0.18, "unpaired_electrons": 2}, {"uncorrected_energy_over_this_in_hse06_ev": 0.33, "unpaired_electrons": 0}], "unpaired_electrons_tried_in_either_method": [0, 2], "starts": {"HSE06": 3, "r²SCAN": 15}, "largest_force_ev_per_angstrom": 0.028, "relaxed_positions_of_atoms_that_moved_over_0.15_angstrom": {"Hf7": [5.31, 6.54, 5.43], "O59": [4.69, 8.25, 4.04]}}]}